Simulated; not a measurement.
{"formula": "InTaO4", "space_group": "P2/c", "property": "the gap and the moments in a hybrid functional", "method": {"name": "a hybrid functional, starting from the crystal as relaxed in r²SCAN", "program": "dft", "settings": {"hybrid": "PBE0"}, "run_in": "PBE0", "as_run": ["The DFT code calculated the crystal as relaxed in r²SCAN, with no atom moved, in PBE0, which has 25% exact exchange at every range, with the rest of exchange and correlation from PBE."], "in_general": "Bands and any moments are made self-consistent in the hybrid from the ground state's magnetic order, with atoms held and without spin–orbit coupling. The less a crystal screens, the more exact exchange it needs. In our tests against 125 nonmagnetic solids' measured gaps, HSE06 was mostly nearer where PBE0 gave under 5 eV, which averaged 0.5 too wide. PBE0 was nearer above. Beyond 6.5 eV both fell short. The DFT code gives the levels and the moments, and our own scripts find the band edges among them."}, "notes": ["The DFT code calculated the crystal as relaxed in r²SCAN, with no atom moved, in PBE0, which has 25% exact exchange at every range, with the rest of exchange and correlation from PBE."], "structure": {"cell": {"a": 4.843, "b": 5.799, "c": 5.168, "beta": 91.31}, "sites": [["In", "2e", 0, 0.1772, 0.25], ["Ta", "2f", 0.5, 0.6733, 0.25], ["O", "4g", 0.2404, 0.1202, 0.5994], ["O", "4g", 0.2856, 0.3969, 0.0633]], "relaxed_in": "r²SCAN", "starting_structure": "a measured one from the Crystallography Open Database"}, "values": {"band_gap_by_PBE0_in_eV": 6.08}, "notes_on_the_results": {"notes": ["Band gap (PBE0): 6.08 eV, indirect, from a point near k = (0.33, 0, −0.26) to a point near k = (0.13, 0, 0.45). The least direct gap is 6.26 eV, at a point near k = (0.09, 0, 0.4). r²SCAN's own gap is 4.26 eV, and its least direct gap is 4.45 eV. Here k is in the reciprocal axes of the conventional cell."]}, "run_times": {"this_calculation": ["PBE0 single point with band energies (12 atoms, 36 k-points, bands at 13 k-points): 70 s on 16 vCPUs (Intel Xeon)."]}}